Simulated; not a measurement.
{"formula": "NaAl(CO3)(OH)2", "space_group": "Imma", "property": "band gap under pressure", "method": {"name": "r²SCAN, from cells of slightly less and more volume with the shape and atoms relaxed, at 0 K", "program": "dft", "known_error": "In our tests of r²SCAN on nine mostly stiff crystals without moments, the gap's dE/d ln V was on average 1.0 eV from the measured one and its dE/dP 7 meV per GPa, though a soft crystal's error per GPa can be many times that."}, "notes": ["The remaining notes are on the crystal's structure and ground state.", "The gap in r²SCAN is typically 20 to 30% too narrow, by our tests."], "caution": "Some of these results are doubtful; see the notes after them.", "structure": {"cell": {"a": 5.577, "b": 6.731, "c": 10.38}, "sites": [["Na", "4a", 0, 0, 0], ["Al", "4c", 0.25, 0.25, 0.25], ["H", "8h", 0, 0.0502, 0.72], ["C", "4e", 0, 0.25, 0.4983], ["O", "4e", 0, 0.25, 0.6192], ["O", "8h", 0, 0.0677, 0.2246], ["O", "8i", 0.2018, 0.25, 0.4352]], "relaxed_in": "r²SCAN", "starting_structure": "a calculated one from the Materials Project"}, "values": {"gap_slope_with_pressure_meV_per_GPa": 112, "gap_slope_with_log_volume_eV": -6.51, "least_direct_gap_slope_with_log_volume_eV": null, "hydrostatic_bulk_modulus_GPa": 58.3}, "ground_state": {"method": "r²SCAN", "program": "dft", "energy_above_hull_meV_per_atom": 0, "band_gap_eV": 5.81, "magnetic_order": "none"}, "notes_on_the_results": {"notes": ["With 2% less and more volume (steps of 0.02 in ln V), and the shape and atoms relaxed, the pressure changes by +1.25 and −1.08 GPa, which is a bulk modulus of 58.3 GPa. Each 1% of volume changes a by 0.21%, b by 0.59% and c by 0.20%.", "The r²SCAN gap changes by +132 meV when squeezed and by −129 meV when stretched, so dE/d ln V is −6.51 eV and dE/dP is 111.7 meV per GPa.", "The least direct gap changes by +73 meV when squeezed and by −139 meV when stretched. Those make no single slope. The squeezed side alone gives a dE/d ln V of −3.66 eV and the stretched side −6.96, and neither counts as a result.", "The remaining notes are on the crystal's structure and ground state.", "The crystal's relaxation began in space group Ima2 with 20 atoms in the primitive cell, and ended within 0.03 Å of the higher symmetry of space group Imma."]}, "run_times": {"this_property": ["r²SCAN relaxation in a fixed cell, 8 runs (20 atoms, 240 k-points): from 8 s (1 step) to 23 s (6 steps) on 16 vCPUs (AMD EPYC), summing to 2.0 min.", "r²SCAN single point with band energies, 2 runs (20 atoms, 48 k-points, bands at 48 k-points): 11 to 13 s each on 4 vCPUs (AMD EPYC).", "r²SCAN single point with band energies (20 atoms, 48 k-points, bands at 57 k-points): 6 s on 16 vCPUs (AMD EPYC).", "Together these used 35 vCPU-minutes."]}}